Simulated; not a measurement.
{"formula": "HfTiFe2Co2Al2", "space_group": "P-4m2", "property": "orbital make-up of the electronic states", "method": {"name": "r²SCAN, with Löwdin's projections of the states", "program": "our DFT code", "known_error": "In our tests on 61 crystals, our DFT code and VASP agreed within 0.05 eV on a centre and 1 point on a share nine times in ten, but another choice of orbitals often changes a share by 10 to 60% of itself, and typically moves a centre by 0.1 eV, or by 0.3 for an early metal's d and 0.7 for a metal's p."}, "notes": ["Our DFT code projects the states on free atoms' orbitals, made orthogonal by Löwdin's method, and our own script averages over energy, so counts and shares are approximate.", "A shell's centre is the mean energy of the middle 80% of its filled states, over all its element's atoms, and its marks are the means around their 10% and 90% points. Its count includes its share of the bonds, so a formally empty shell has one too.", "The shares of the highest filled and the lowest empty state are means over any states that are degenerate with them. Those within 0.3 eV can differ, since a flatter band nearby can outweigh that state.", "The rest of the states lies in shells that aren't named, such as most elements' outer s, or in no orbital, as between the atoms. Most metals' empty p shells aren't projected on, so their neighbours' counts and shares take in part of that weight.", "These states are calculated without spin–orbit coupling, which would split Hf 5d.", "The remaining notes are on the crystal's structure and ground state.", "r²SCAN puts the magnetic metals Cr, Fe and Co too low in energy beside many of their compounds, so one that has been made can seem unstable, most of all where that element is among its competing phases.", "In an intermetallic compound, boride, carbide or silicide of a transition metal, the gap in r²SCAN can be too wide as well as too narrow."], "values": {"filled_shells": {"Hf 5d": {"electrons_per_atom": 3.3, "centre_eV": -2.8, "lower_mark_eV": -5.5, "upper_mark_eV": -1.0}, "Ti 3d": {"electrons_per_atom": 2.9, "centre_eV": -2.18, "lower_mark_eV": -4.5, "upper_mark_eV": -0.8}, "Fe 3d": {"electrons_per_atom": 7.1, "centre_eV": -1.42, "lower_mark_eV": -3.2, "upper_mark_eV": -0.6}, "Co 3d": {"electrons_per_atom": 7.9, "centre_eV": -1.94, "lower_mark_eV": -3.3, "upper_mark_eV": -0.9}, "Al 3p": {"electrons_per_atom": 2.5, "centre_eV": -3.22, "lower_mark_eV": -5.6, "upper_mark_eV": -1.0}}, "shares_within_0.3_eV_of_the_valence_band_top_percent": {"Fe 3d": 35, "Co 3d": 23, "Ti 3d": 14, "Hf 5d": 11, "Al 3p": 8, "the rest": 8}, "shares_within_0.3_eV_of_the_conduction_band_bottom_percent": {"Fe 3d": 43, "Co 3d": 40, "Ti 3d": 6, "Al 3p": 5, "Hf 5d": 3, "the rest": 3}, "shares_of_the_highest_filled_state_percent": {"Fe 3d": 28, "Ti 3d": 24, "Co 3d": 21, "Hf 5d": 15, "Al 3p": 1, "the rest": 10}, "shares_of_the_lowest_empty_state_percent": {"Fe 3d": 50, "Co 3d": 48, "Ti 3d": 1, "Hf 5d": 1}}, "structure": {"cell": {"a": 4.146, "c": 5.877}, "sites": [["Hf", "1a", 0, 0, 0], ["Ti", "1c", 0.5, 0.5, 0.5], ["Fe", "2g", 0, 0.5, 0.2602], ["Co", "2g", 0, 0.5, 0.7412], ["Al", "1b", 0.5, 0.5, 0], ["Al", "1d", 0, 0, 0.5]], "relaxed_in": "r²SCAN", "starting_structure": "a calculated one from the Open Quantum Materials Database"}, "ground_state": {"method": "r²SCAN", "program": "our DFT code", "energy_above_hull_meV_per_atom": 56, "magnetic_order": "none"}, "notes_on_the_results": {"notes": ["Energies are from the valence-band top, and states are counted down to −12 eV, or −17 for Hf 5d, Ti 3d and Al 3p. A shell may have gaps between its marks, so its centre is a mean and needn't be a level. Weight in a distant band can pull a mark far out, and the centre too."]}, "run_times": {"this_property": ["Our DFT code, r²SCAN single point with density of states (8 atoms, 245 k-points, 1,960-point k-mesh for the density of states): 57 s on 4 vCPUs (AMD EPYC)."]}}